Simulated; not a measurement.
{"formula": "Nd3IrO7", "space_group": "Pm", "property": "altermagnetism and spin splitting", "method": {"name": "r²SCAN", "program": "our DFT code", "known_error": "Its classing of a given order agreed with a second analysis for all 137 antiferromagnets in our tests, so it is as sure as the calculated order and structure."}, "notes": ["These values belong to the calculated collinear order, which may well not be the real one, and another order would have others.", "The class leaves out the moments of the 4f electrons that are held in the core, and so holds only while those have no order of their own.", "The values leave out spin–orbit coupling.", "The remaining notes are on the crystal's structure and ground state.", "The crystal's structure is within 0.1 Å of space group Amm2.", "Nd is calculated as trivalent, with its 4f electrons held in the core, so their moment and levels are left out. Its PAW file is pslibrary's, regenerated with an added f projector that was set by agreement with VASP.", "The ground state's values with spin–orbit coupling are our DFT code's without it, plus the changes that VASP finds in r²SCAN, since our DFT code can't add it with our PAW files that hold 4f electrons in the core.", "The magnetic orders were compared without spin–orbit coupling, which is strong on Ir, and can change which is lowest.", "r²SCAN can choose the wrong magnetic order, or give one to a crystal that really has none."], "caution": "Some of these results are doubtful; see the notes after them.", "values": {"is_altermagnet_without_4f_moments": false, "largest_spin_moment_within_a_sphere_without_4f_moments_μB": 0.8, "best_other_order_less_best_altermagnet_meV_per_magnetic_atom": -0.9}, "structure": {"cell": {"a": 6.606, "b": 7.492, "c": 6.698, "beta": 110.81}, "sites": [["Nd", "1a", 0, 0, 0], ["Nd", "1a", 0.4352, 0, 0.5621], ["Nd", "1b", 0.0528, 0.5, 0.1584], ["Nd", "1b", 0.6064, 0.5, 0.6171], ["Nd", "2c", 0.5565, 0.2473, 0.1203], ["Ir", "2c", 0.0186, 0.2515, 0.5791], ["O", "1a", 0.1075, 0, 0.6736], ["O", "1a", 0.3678, 0, 0.1992], ["O", "1a", 0.6266, 0, 0.9233], ["O", "1b", 0.4219, 0.5, 0.2477], ["O", "1b", 0.6735, 0.5, 0.9757], ["O", "1b", 0.922, 0.5, 0.4829], ["O", "2c", 0.0653, 0.2918, 0.8829], ["O", "2c", 0.3128, 0.2959, 0.6135], ["O", "2c", 0.7093, 0.2095, 0.5226], ["O", "2c", 0.9519, 0.2114, 0.2642]], "relaxed_in": "r²SCAN", "starting_structure": "a calculated one from the Materials Project"}, "ground_state": {"method": "r²SCAN", "program": "our DFT code", "energy_above_hull_meV_per_atom": 10, "magnetic_order_without_4f_moments": "antiferromagnetic"}, "notes_on_the_results": {"notes": ["In the calculated order, spins are parallel out to 3.72 Å, and opposed in all of the Ir–Ir pairs at 3.77 Å. The real crystal's pattern can be another.", "It isn't an altermagnet, since a translation takes one spin's atoms to the other's, which makes the two spins' bands the same at every k-point. Of the orders that were searched, the best altermagnet lies within 1 meV per Ir of it, which is too close to rank.", "The remaining notes are on the crystal's structure and ground state.", "The crystal's relaxation began in space group Cmcm with 22 atoms in the primitive cell, and didn't keep that symmetry.", "The crystal lies 10 meV per atom above another structure of this formula, one from the Materials Project in space group P2_1/c.", "The pattern of the opposed spins is in doubt, since the order that was lowest in rougher runs seems to lack a change of structure by which the ground state gained.", "The ground state's band edges weren't searched for again with spin–orbit coupling, so its gap with that may be too wide.", "Without a U, the gap in r²SCAN of a compound with moments on an open d shell can be several times too narrow.", "By the formula's charges, its Ir has four 5d electrons, and in an octahedron spin–orbit coupling usually leaves such an ion with no moment (J = 0). So the real crystal may well have no moments on Ir, and no order of them. In our tests K₂OsBr₆ and Ba₂YIrO₆ kept their moments even with the coupling, though both are really non-magnetic (Warzanowski et al., doi:10.1103/PhysRevB.108.125120, 2023; and Hammerath et al., arXiv:1707.06027, 2017)."]}}